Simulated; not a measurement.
{"formula": "BaSn2S5", "space_group": "Pccn", "property": "vacancy", "of": {"defect": "Sn vacancy", "charge": 0}, "method": {"name": "r²SCAN+rVV10 supercell, relaxed in a fixed cell", "program": "dft", "known_error": "In 25 pure metals the vacancy's energy was 0.3 eV from the measured one on average and up to 1.1 eV off, and five vacancies other than O's in compounds with a gap were 0.2 to 1.1 eV too low; no alloy or metallic compound was checked, and of magnetic compounds only two oxides, whose O vacancies were 0.3 and 0.9 eV too high."}, "notes": ["It is in a supercell of 64 atoms that repeats every 12.6 Å.", "In the compound the chemical potential of Sn is at most its element's, and wherever it is lower, the vacancy costs less by as much.", "Only the neutral defect was calculated, though in a crystal with a gap a charged one may cost less.", "The values leave out spin–orbit coupling.", "The remaining notes are on the crystal's structure and ground state.", "The gap in r²SCAN+rVV10 is typically 20 to 30% too narrow, by our tests."], "caution": "Some of these results are doubtful; see the notes after them.", "structure": {"cell": {"a": 6.673, "b": 10.693, "c": 11.352}, "sites": [["Ba", "4c", 0.25, 0.25, 0.1979], ["Sn", "8e", 0.2463, 0.5597, 0.4716], ["S", "4d", 0.25, 0.75, 0.3438], ["S", "8e", 0.0499, 0.5287, 0.6505], ["S", "8e", 0.0708, 0.1357, 0.4364]], "relaxed_in": "r²SCAN+rVV10", "starting_structure": "a measured one from the Crystallography Open Database"}, "values": {"formation_energy_with_its_atom_put_in_its_element_eV": 3.23, "element_as": "grey Sn (space group Fd-3m)", "change_of_net_moment_muB": 0.0}, "ground_state": {"method": "r²SCAN+rVV10", "program": "dft", "energy_above_hull_meV_per_atom": 6, "magnetic_order": "none"}, "notes_on_the_results": {"notes": ["With no atom moved, it would take 7.22 eV in a run without spin, and perhaps far less with spin.", "Relaxing moves the nearest atoms: 5 S by between 1.55 Å inwards and 0.30 Å outwards. That counts only the distance from the site, and the whole move is up to 2.52 Å. The distances that shorten by 0.4 Å or more, to under 3.6 Å, are 1 S–S from 3.79 to 2.06 Å, 1 S–S from 4.42 to 2.06 Å, 1 S–Sn from 5.03 to 3.48 Å and 1 S–S from 3.92 to 3.42 Å.", "The crystal's gap in r²SCAN+rVV10 is 1.97 eV, and the vacancy leaves 2.0 electrons in it, about 0.5 eV above the valence band. Further filled levels lie up to about 0.3 eV above the valence band.", "One Ba lies 7.8 Å away, about as far as the supercell reaches, yet its bond to one S, which is 6.3 Å from the defect, goes from 3.43 to 3.62 Å. So the distortion may be that of the defect and its copies together, and a lone one's may differ. A learned potential (PET-OMat) gave DFT its first guess. It also pushed the atoms around this vacancy to look for other minima, and the lowest that it reached in that way led DFT to the form that counts. Such a search can miss a still lower one. Ten further starting structures for DFT had a new bond or two between the vacancy's anions, or one anion moved into the empty site. Those gave no clearly lower form. Also relaxed: the same site from a starting structure with an anion in the empty site, 0.21 eV higher (its largest move is S's 1.75 Å, its shortest new contact is S–S at 2.07 Å and its highest filled level lies about 0.6 eV above the valence band); the same site from a starting structure with an anion in the empty site, 0.24 eV higher (its largest move is S's 2.49 Å, its shortest new contact is S–S at 2.05 Å and its highest filled level lies about 0.5 eV above the valence band); the same site from its first guess, 0.57 eV higher (its largest move is S's 1.32 Å, its shortest new contact is S–S at 2.06 Å and its highest filled level lies about 0.7 eV above the valence band); the same site from a starting structure with an anion in the empty site, 0.80 eV higher; the same site from the undistorted crystal, 0.96 eV higher; the same site from a starting structure with bonded anions, 1.52 eV higher."]}, "run_times": {"this_property": ["The learned potential PET-OMat, relaxations of a supercell with a vacancy (63 atoms, 1 defect position): 92 s on 16 vCPUs (AMD EPYC).", "r²SCAN+rVV10 relaxation in a fixed cell, 14 runs (4 k-points): from 34 s (63 atoms, 6 steps) to 69 s (63 atoms, 17 steps) on 16 vCPUs (AMD EPYC), summing to 12 min.", "r²SCAN+rVV10 single point, 29 runs: from 16 s (32 atoms, 32 k-points) to 42 s (63 atoms, 16 k-points) on 16 vCPUs (AMD EPYC), summing to 13 min.", "r²SCAN+rVV10 single point (32 atoms, 8 k-points): 18 s on 4 vCPUs (AMD EPYC).", "Together these used 7.1 vCPU-hours.", "Its runs, timed or not, include those on the perfect crystal, but not any shared ones behind its element's energy."]}}